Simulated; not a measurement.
{"formula": "Ta2VS6", "space_group": "C2/m", "property": "magnetic ground state among collinear orders", "method": {"name": "r²SCAN+rVV10", "program": "dft", "known_error": "On metals of V to Ni other than oxides and halides in our tests, it told rightly whether a magnet has a net moment or is an antiferromagnet in 82 of 96, made strong magnets' net moments 14% too large on average, and gave moments to 13 of 22 that have no magnetic order. Its competing phases and elements may have used any of our builds. Put on one zero, their energies agreed within 0.13 meV per atom in nine of ten, but about one magnetic run in fifty ended in another state."}, "notes": ["The moments are spins alone, and a site's is that within a sphere whose radius is about 0.4 of its atom's shortest bond.", "The values with spin–orbit coupling rest on a further run, with no atom moved and the spins started along c. All the others leave it out.", "Plain r²SCAN's moments in the antiferromagnetic metals that we tested were about right where the measured ones are large, but 1 to 2 μB too high where those are about 2 μB or less. Plain r²SCAN also gives moments, small or large, to many metals that have no magnetic order.", "Without a U, r²SCAN+rVV10 can turn an insulating sulfide or selenide with moments into a metal, as r²SCAN did GaV₄S₈ in our tests, though most such metals had no gap in HSE06 either."], "caution": "Some of these results are doubtful; see the notes after them.", "structure": {"cell": {"a": 15.62, "b": 3.401, "c": 7.135, "beta": 107.85}, "sites": [["Ta", "4i", 0.3484, 0, 0.6828], ["V", "2a", 0, 0, 0], ["S", "4i", 0.1634, 0, 0.0817], ["S", "4i", 0.1718, 0, 0.5768], ["S", "4i", 0.5034, 0, 0.754]], "relaxed_in": "r²SCAN+rVV10", "starting_structure": "a calculated one from the Alexandria database"}, "values": {"magnetic_order": "antiferromagnetic", "kind_of_order_is_decided_in_this_method": true, "net_moment_μB_per_formula_unit": 0.0, "site_moments_μB": {"V": [1.76, -1.76]}, "with_spin_orbit": {"sizes_of_spin_moments_μB": {"V": 1.77}}, "without_it_on_the_same_k_points": {"sizes_of_spin_moments_μB": {"V": 1.77}}, "list_of_orders": [{"order": "spins opposed in all of the V–V pairs at 3.39 Å, half at 7.13 Å and half at 7.98 Å", "energy_meV_per_magnetic_atom": -70}, {"order": "the ground state's order (spins opposed in all of the V–V pairs at 3.39 Å, none at 7.13 Å and half at 7.98 Å)", "energy_meV_per_magnetic_atom": -69}, {"order": "spins opposed in all of the V–V pairs at 3.39 Å, all at 7.13 Å and half at 7.98 Å", "energy_meV_per_magnetic_atom": -68}, {"order": "spins opposed in half of the V–V pairs at 3.39 Å, none at 7.13 Å and 1/4 at 7.98 Å", "energy_meV_per_magnetic_atom": -43}, {"order": "parallel spins", "energy_meV_per_magnetic_atom": 0}]}, "ground_state": {"method": "r²SCAN+rVV10", "program": "dft", "energy_above_hull_meV_per_atom": 0}, "notes_on_the_results": {"notes": ["By their coarse meshes of k-points, the list's energies can be several meV off.", "Spins are opposed in all of the V–V pairs at 3.40 Å. The spins form alternating (110) layers, 3.3 Å apart.", "This is the lowest state found from 14 collinear starts. The list's distances and energies, per V, are from rougher runs with fewer k-points, on the structure relaxed from parallel spins. With the two compared states relaxed and with the full k-points, this state lies 84 meV per V below parallel spins. The order that is lowest in the list ends 0.2 meV per V above this one. The list leaves out further states, from −42 up.", "In its magnetic order, a distortion shifts atoms by up to 0.01 Å, which is averaged out in the structure that is given."]}}